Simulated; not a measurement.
{"formula": "La3Os2O10", "space_group": "C2/m", "property": "Bader charges", "method": {"name": "r²SCAN, with Bader's analysis of the density", "program": "our DFT code", "known_error": "In our tests on over 100 crystals, our DFT code's and VASP's mean charges of an element differed by 0.01 e in the median, and by about 0.3 e at most, in perchlorates, where our DFT code's match a calculation with all the electrons."}, "notes": ["Sites are numbered by element in the order of the structure's list, and are given only where an element's atoms differ by 0.05 e or more.", "A range is over the atoms of one site, which the magnetic order or its distortion makes unlike.", "A Bader charge is not an oxidation state: in a salt it's usually smaller, and in an alloy it also counts how the atoms share the space.", "Our own script averages the atoms' charges, and gives any maximum of the density on a bond between two like atoms of a non-metal or metalloid to those atoms.", "The values leave out spin–orbit coupling.", "The remaining notes are on the crystal's structure and ground state.", "The magnetic orders were compared without spin–orbit coupling, which is strong on Os, and can change which is lowest.", "r²SCAN can choose the wrong magnetic order, or give one to a crystal that really has none."], "caution": "The crystal's structure or ground state is in some doubt; see the notes after the results.", "structure": {"cell": {"a": 7.908, "b": 7.972, "c": 6.967, "beta": 115.77}, "sites": [["La", "2a", 0, 0, 0], ["La", "4h", 0, 0.2576, 0.5], ["Os", "4i", 0.3674, 0, 0.8232], ["O", "4i", 0.0974, 0, 0.7174], ["O", "4i", 0.3255, 0, 0.5258], ["O", "4i", 0.3587, 0, 0.1033], ["O", "8j", 0.1383, 0.263, 0.2113]], "relaxed_in": "r²SCAN", "starting_structure": "a measured one from the Crystallography Open Database"}, "values": {"mean_charges_e": {"La": 2.23, "Os": 2.31, "O": -1.13}, "charges_of_unlike_sites_e": {"La1": 2.28, "La2": 2.21, "Os": {"from": 2.27, "to": 2.36}, "O1": -1.19, "O2": -1.17, "O3": -1.05, "O4": -1.12}, "mean_basin_volumes_Å3": {"La": 17.8, "Os": 9.9, "O": 12.5}}, "ground_state": {"method": "r²SCAN", "program": "our DFT code", "energy_above_hull_meV_per_atom": 0, "magnetic_order": "antiferromagnetic"}, "notes_on_the_results": {"notes": ["The remaining notes are on the crystal's structure and ground state.", "In its magnetic order, a distortion shifts atoms by up to 0.03 Å, which is averaged out in the structure that is given.", "Without a U, the gap in r²SCAN of a compound with moments on an open d shell can be several times too narrow."]}, "run_times": {"this_property": ["Our DFT code, r²SCAN single point with Bader charges (30 atoms, 256 k-points, spin-polarised): 16 min on 16 vCPUs (AMD EPYC)."]}}